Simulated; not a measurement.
{"formula": "Fe2VSi", "space_group": "Fm-3m", "property": "plasma frequency and Fermi velocity", "method": {"name": "r²SCAN", "program": "The DFT code and BoltzTraP2 26.3.1", "known_error": "In our tests on 28 metals, its plasma frequencies missed the measured ones by 13% in the median and were mostly too high, most of all in the magnets Fe and FeSn, at 1.7 and 2.6 times the measured."}, "notes": ["BoltzTraP2 interpolated the bands from 220 irreducible k-points. The sums over the Fermi surface are at 300 K, without spin–orbit coupling, averaged over magnetic domains. The plasma frequency is Drude's, unscreened. All electrons are taken to have one mean free path λ, which isn't calculated. Correlations that make electrons heavier are left out.", "These are the figures of the magnetic order that is given, and can change much with that order.", "The remaining notes are on the crystal's structure and ground state.", "r²SCAN can give a metal moments that are too large, or that the real one lacks, and can choose the wrong order."], "caution": "The crystal's structure or ground state is in some doubt; see the notes after the results.", "values": {"plasma_frequency_eV": 3.8, "rms_fermi_velocity_1e5_m_per_s": 4.13, "resistivity_times_mean_free_path_1e-16_ohm_m2": 14.6}, "structure": {"cell": {"a": 5.629}, "sites": [["Fe", "8c", 0.25, 0.25, 0.25], ["V", "4a", 0, 0, 0], ["Si", "4b", 0.5, 0.5, 0.5]], "relaxed_in": "r²SCAN", "starting_structure": "a calculated one from the Materials Project"}, "ground_state": {"method": "r²SCAN", "program": "dft", "energy_above_hull_meV_per_atom": 0, "magnetic_order": "antiferromagnetic"}, "notes_on_the_results": {"notes": ["The remaining notes are on the crystal's structure and ground state.", "In its magnetic order, a distortion strains the crystal by up to 2.4%, which is averaged out in the structure that is given."]}, "run_times": {"this_property": ["r²SCAN single point with band energies, 3 runs (8 atoms, 972 k-points, spin-polarised): from 12 s (bands at 90 k-points) to 15 s (bands at 320 k-points) on 16 vCPUs (AMD EPYC), summing to 41 s.", "BoltzTraP2, band interpolation and Boltzmann transport, 2 runs (8 atoms): 5 s (10 bands, 90 irreducible k-points) and 6 s (12 bands, 220 irreducible k-points) on 4 vCPUs (Intel Xeon).", "Together these used 12 vCPU-minutes."]}}